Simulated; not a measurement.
{"formula": "IrSeCl", "space_group": "P3m1", "property": "spin–orbit splittings at the band edges", "method": {"name": "r²SCAN with spin–orbit coupling", "program": "dft", "known_error": "In our tests on 11 semiconductors with no atom heavier than tellurium, r²SCAN's split-off energies were typically 5% under the measured ones (in Carrier and Wei, arXiv:cond-mat/0403409), while its gaps are usually too narrow, and its spin splittings have had only one test against measurement (Sakano et al., arXiv:1205.3005)."}, "notes": ["The bands, and so the gap, were made self-consistent with spin–orbit coupling, with no atom moved.", "Coordinates of k are in the reciprocal axes of the conventional cell.", "The remaining notes are on the crystal's structure and ground state.", "In our tests on compounds of Rh, Ir, Pd, Pt or Au with oxygen or a halogen, the gap in r²SCAN+rVV10 was typically 30 to 50% narrower than HSE06's, which may itself be too wide.", "With spin–orbit coupling a gap in r²SCAN+rVV10 is usually too narrow, so it needn't be nearer the real one than the gap without."], "values": {"r²SCAN_gap_without_the_coupling_eV": 1.77, "r²SCAN_gap_with_the_coupling_eV": 1.39, "valence_top_at": "near k = (0, 0.22, 0.33)", "conduction_bottom_at": "near k = (0, 0.28, 0.33)", "valence_spin_splitting_meV": 340, "conduction_spin_splitting_meV": 330}, "structure": {"cell": {"a": 3.564, "c": 5.739}, "sites": [["Ir", "1a", 0, 0, 0], ["Se", "1b", "1/3", "2/3", 0.2178], ["Cl", "1c", "2/3", "1/3", 0.7426]], "relaxed_in": "r²SCAN+rVV10", "starting_structure": "a calculated one from the Alexandria database"}, "ground_state": {"method": "r²SCAN+rVV10", "program": "dft", "energy_above_hull_meV_per_atom": 28, "magnetic_order": "none"}, "notes_on_the_results": {"notes": ["Without the coupling, neither edge is a threefold level that lies clear of the other bands, so no split-off energy is given.", "Spins at the valence edge: the band's two branches lie 338 meV apart. The edge is a valley away from the k-points at which time reversal makes them meet, so it has no linear coefficient.", "Spins at the conduction edge: the band's two branches lie 328 meV apart. The edge is a valley away from the k-points at which time reversal makes them meet, so it has no linear coefficient."]}, "run_times": {"this_property": ["r²SCAN single point, 2 runs (3 atoms): 5 s (196 k-points) and 11 s (756 k-points) on 4 vCPUs (Intel Xeon).", "r²SCAN single point with band energies, 3 runs (3 atoms, 196 k-points): from 6 s (bands at 61 k-points) to 12 s (bands at 119 k-points) on 4 vCPUs (Intel Xeon), summing to 28 s.", "r²SCAN+SOC single point with band energies (3 atoms, 196 k-points, with a search for the band edges over many further k-points): 24 s on 4 vCPUs (Intel Xeon).", "Together these used 4.5 vCPU-minutes."]}}